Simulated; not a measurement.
{"formula": "AcOCl", "space_group": "P4/nmm", "property": "lattice thermal conductivity", "of": {"temperature_K": 600}, "method": {"name": "the phonons' Boltzmann equation with three-phonon, four-phonon and isotope scattering, and wave-like tunnelling between branches, on forces from r²SCAN", "program": "The DFT code, phono3py 4.13 and FourPhonon 1.3, with our own scripts for the force constants", "known_error": "In our test of r²SCAN near 300 K on 44 crystals that are bonded in three dimensions, it lay typically 13% above single crystals' measured values and 50% above polycrystals', and one in ten was off by a factor of 2."}, "notes": ["The conductivity is a mean over directions, for the perfect lattice as it is at 0 K, whether or not that survives to this temperature.", "The force constants were fitted to the forces in 108 randomly displaced supercells, with Born charges found by perturbation theory with r²SCAN.", "The strongest bonds set the cubic forces' share, which says little of a loosely held atom.", "The carriers' medians are weighted by the heat that each mode carries, and that of the free path needn't be the product of the other two. These medians follow whichever modes still carry the heat, so more scattering can raise them.", "The carriers' speed along a direction is only its part that way, and the figures that name no direction are of the mean.", "Branches are counted from the lowest at each wavevector.", "The phonons' mesh has 2,025 wavevectors, and a listed mode's share of the heat is that of all its equivalent wavevectors together. The modes nearest Γ also stand for the longer waves that the mesh misses, so their shares, and those of the lowest frequencies, depend on the mesh. The four-phonon rates are sampled at random, so the lifetime and share of a mode that is scattered mostly that way can be far off.", "Tunnelling between branches is in the conductivity, and is left out of the shares of the heat and of the medians.", "Ac is taken as one isotope, and the defects that radioactive decay leaves in a real crystal, which lower its conductivity, are left out.", "Wavevectors q are in the reciprocal axes of the conventional cell.", "The vibrations are calculated without spin–orbit coupling, which can shift them with such heavy atoms.", "The remaining notes are on the crystal's structure and ground state.", "The gap in r²SCAN is typically 20 to 30% too narrow, by our tests."], "values": {"conductivity_W_per_m_K": 2.6, "conductivity_by_axis_W_per_m_K": {"a": 3.4, "b": 3.4, "c": 1.1}, "isotopically_pure_conductivity_W_per_m_K": 2.6, "conductivity_in_100_nm_grains_W_per_m_K": 2.2, "conductivity_by_axis_within_one_100_nm_grain_W_per_m_K": {"a": 2.9, "b": 2.9, "c": 0.88}, "frequency_below_which_heat_is_carried_in_100_nm_grains_cm-1": {"50%": 75, "90%": 351}, "percent_of_heat_by_the_lowest_three_branches_in_100_nm_grains": 61, "lattice_thermal_diffusivity_mm2_per_s": 1.4, "isochoric_heat_capacity_MJ_per_m3_K": 1.87, "heat_carriers": {"median_free_path_nm": 6.8, "median_speed_km_per_s": 2.1, "median_lifetime_ps": 4.2, "percent_of_heat_capacity_that_carries_half_the_heat": 4.7}, "heat_carriers_along_the_best_direction": {"median_speed_km_per_s": 1.7, "median_lifetime_ps": 4.0, "percent_of_heat_capacity_that_carries_half_the_heat": 3.4}, "heat_carriers_along_the_worst_direction": {"median_speed_km_per_s": 1.4, "median_lifetime_ps": 6.8, "percent_of_heat_capacity_that_carries_half_the_heat": 0.44}, "frequency_below_which_heat_is_carried_cm-1": {"50%": 66, "90%": 340}, "percent_of_heat_by_frequency_cm-1": {"0 to 50": 39, "50 to 100": 32, "100 to 150": 9, "150 to 200": 2, "200 to 250": 0, "250 to 300": 1, "300 to 350": 8, "350 to 400": 5, "over 400": 3}, "percent_of_heat_by_branch": {"1": 20, "2": 24, "3": 23, "4": 5, "5": 2, "6": 1, "7 to 18": 25}, "modes_that_carry_the_most_heat": [{"branch": 3, "at": "q = (1/15, 0, 0)", "equivalent_wavevectors": 4, "frequency_cm-1": 22, "speed_km_per_s": 4.2, "lifetime_ps": 49, "percent_of_heat": 4.0}, {"branch": 2, "at": "q = (1/15, 1/15, 0)", "equivalent_wavevectors": 4, "frequency_cm-1": 18, "speed_km_per_s": 2.4, "lifetime_ps": 110, "percent_of_heat": 2.5}, {"branch": 1, "at": "q = (1/15, 0, 1/9)", "equivalent_wavevectors": 8, "frequency_cm-1": 15, "speed_km_per_s": 2.0, "lifetime_ps": 62, "percent_of_heat": 2.0}, {"branch": 3, "at": "q = (1/15, 0, 1/9)", "equivalent_wavevectors": 8, "frequency_cm-1": 28, "speed_km_per_s": 3.8, "lifetime_ps": 15, "percent_of_heat": 1.7}, {"branch": 2, "at": "q = (1/15, 1/15, 1/9)", "equivalent_wavevectors": 8, "frequency_cm-1": 21, "speed_km_per_s": 2.3, "lifetime_ps": 33, "percent_of_heat": 1.3}, {"branch": 3, "at": "q = (0, 0, 1/9)", "equivalent_wavevectors": 2, "frequency_cm-1": 18, "speed_km_per_s": 3.5, "lifetime_ps": 42, "percent_of_heat": 1.2}, {"branch": 3, "at": "q = (2/15, 1/15, 1/9)", "equivalent_wavevectors": 16, "frequency_cm-1": 51, "speed_km_per_s": 3.6, "lifetime_ps": 6.3, "percent_of_heat": 1.0}, {"branch": 3, "at": "q = (1/15, 1/15, 0)", "equivalent_wavevectors": 4, "frequency_cm-1": 32, "speed_km_per_s": 4.2, "lifetime_ps": 14, "percent_of_heat": 1.0}], "heat_capacity_weighted_anharmonic_linewidth_percent_of_frequency": 3.6, "cubic_forces_at_classical_thermal_displacements_percent_of_harmonic": 20, "four_phonon_percent_of_heat_carrying_phonons_scattering": 15, "tunnelling_percent_of_conductivity": 6}, "structure": {"origin_choice": 2, "cell": {"a": 4.258, "c": 7.138}, "sites": [["Ac", "2c", 0.25, 0.25, 0.1775], ["O", "2a", 0.75, 0.25, 0], ["Cl", "2c", 0.25, 0.25, 0.632]], "relaxed_in": "r²SCAN", "starting_structure": "a measured one from the Crystallography Open Database"}, "ground_state": {"method": "r²SCAN", "program": "dft", "energy_above_hull_meV_per_atom": 0, "magnetic_order": "none"}, "notes_on_the_results": {"notes": ["The conductivity would be 21% higher without four-phonon scattering, and 1% lower in the relaxation-time approximation.", "Our own correction for the longest sound waves, which phono3py's mesh samples poorly, gives 7% of the conductivity.", "The grains' walls are taken to scatter every phonon. The conductivity in grains includes 0.16 W/(m K) of tunnelling, which was calculated again with the walls' scattering added to the modes' widths. The values by axis within one grain include tunnelling.", "Tunnelling isn't calculated again for the mean values without four-phonon scattering and with one isotope of each element, but is held at 0.16 W/(m K).", "By the fitted force constants, the lowest optical mode at Γ is 95 cm⁻¹, moving the atoms mostly perpendicular to c, with 99% of its kinetic energy on Ac; and the lowest mode of the waves that double the cell, at Z, is 32 cm⁻¹, moving the atoms mostly perpendicular to c, with 92% of its kinetic energy on Ac. Under 40 cm⁻¹ the fit can be off by tens of cm⁻¹, and can hide a weak instability. A mode can be low because its atoms are heavy, so these shares needn't show which atom is held most loosely.", "A separate calculation of its harmonic spectrum, by frozen waves, found no imaginary mode at its own wavevectors."]}, "run_times": {"this_property": ["Drawing of randomly displaced supercells: 1 s on 4 vCPUs (AMD EPYC).", "r²SCAN single point, 112 runs: from 13 s (18 atoms, 6 k-points) to 54 s (30 atoms, 2×2×2 k-mesh) on 4 vCPUs (AMD EPYC), summing to 55 min.", "r²SCAN DFPT permittivity and Born charges with their ground state (6 atoms, 64 k-points, 64-point k-mesh for the field's response in a reduced basis, 288-point k-mesh for the sum of the electric susceptibility): 94 s on 4 vCPUs (AMD EPYC).", "phono3py and FourPhonon, phonon Boltzmann transport with three-phonon scattering and randomly sampled four-phonon processes, after a fit of force constants to given forces (6 atoms, 2,025 three-phonon q-points): 3.1 min on 16 vCPUs (AMD EPYC).", "Together these used 4.6 vCPU-hours."]}}